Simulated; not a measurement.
{"formula": "C10H11BrO2", "space_group": "P2_1", "property": "effective masses", "method": {"name": "r²SCAN+rVV10 without spin–orbit coupling or phonons, as the bare bands' conductivity masses, averaged over each edge's carriers at 300 K", "program": "The DFT code and BoltzTraP2 26.3.1", "known_error": "We have no test on crystals of molecules or on bands as narrow as its electrons', whose masses depend strongly on the functional, and whose real carriers often hop as small polarons."}, "notes": ["A carrier's mass is the harmonic mean over directions.", "The distance to the next band is the least at one k-point, among the states within 0.1 eV of the edge.", "Coordinates of k are in the reciprocal axes of the conventional cell.", "The remaining notes are on the crystal's structure and ground state.", "In a crystal of molecules, the gap in r²SCAN+rVV10 was typically 35 to 45% narrower than by G₀W₀ in our tests."], "values": {"electron_mass_mₑ": 5.1, "electron_masses_by_direction_mₑ": {"at 3° from c": 3.1, "at 3° from the normal to the bc plane": 5.7, "along b": 12}, "electron_density_of_states_mass_mₑ": 5.7, "effective_density_of_conduction_states_at_300_K_per_cm3": 3.4e+20, "conduction_bottom_at": "Γ", "distance_to_the_next_conduction_band_eV": 0.0, "hole_mass_mₑ": 2.3, "hole_masses_by_direction_mₑ": {"at 2° from c": 1.2, "at 2° from the normal to the bc plane": 3.5, "along b": 5.9}, "hole_density_of_states_mass_mₑ": 2.7, "effective_density_of_valence_states_at_300_K_per_cm3": 1.1e+20, "valence_top_at": "zone-boundary point k = (0.5, 0, 0)", "distance_to_the_next_valence_band_eV": 0.0}, "structure": {"cell": {"a": 6.251, "b": 8.828, "c": 8.195, "beta": 93.06}, "sites": [["C", "2a", -0.0014, 0, 0.2687], ["C", "2a", 0.0224, 0.7838, 0.8061], ["C", "2a", 0.0559, 0.1006, 0.5519], ["C", "2a", 0.0827, 0.6211, 0.8508], ["C", "2a", 0.2113, 0.3228, 0.2083], ["C", "2a", 0.2356, 0.9675, 0.2727], ["C", "2a", 0.2894, 0.1084, 0.5306], ["C", "2a", 0.3695, 0.0898, 0.3598], ["C", "2a", 0.3736, 0.2427, 0.2768], ["C", "2a", 0.4363, 0.1278, 0.6536], ["H", "2a", 0.0254, 0.5934, 0.9711], ["H", "2a", 0.0875, 0.3948, 0.7588], ["H", "2a", 0.0931, 0.8133, 0.6902], ["H", "2a", 0.1021, 0.8589, 0.8964], ["H", "2a", 0.2574, 0.6135, 0.8625], ["H", "2a", 0.2508, 0.4342, 0.1623], ["H", "2a", 0.2646, 0.8602, 0.3365], ["H", "2a", 0.2839, 0.9521, 0.1476], ["H", "2a", 0.3936, 0.6229, 0.3669], ["H", "2a", 0.4653, 0.5495, 0.6263], ["H", "2a", 0.4698, 0.7968, 0.7174], ["O", "2a", 0.0289, 0.6402, 0.3248], ["O", "2a", 0.0713, 0.5405, 0.5687], ["Br", "2a", 0.3915, 0.166, 0.8751]], "relaxed_in": "r²SCAN+rVV10", "starting_structure": "a measured one from the Crystallography Open Database"}, "ground_state": {"method": "r²SCAN+rVV10", "program": "dft", "energy_above_hull_meV_per_atom": 231, "magnetic_order": "none"}, "run_times": {"this_property": ["r²SCAN+rVV10 single point with band energies, 5 runs (48 atoms, 24 k-points): from 22 s (bands at 42 k-points) to 65 s (bands at 320 k-points) on 16 vCPUs (AMD EPYC), summing to 4.0 min.", "BoltzTraP2, band interpolation and Boltzmann transport (48 atoms, 6 bands, 535 irreducible k-points): 5 s on 4 vCPUs (AMD EPYC).", "Together these used 64 vCPU-minutes."]}}